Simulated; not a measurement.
{"formula": "Cu3SbSe4", "space_group": "I-42m", "property": "electron–phonon coupling and superconductivity", "method": {"name": "Harmonic phonons and their coupling to the electrons by linear response in PBEsol, with spin–orbit coupling, and then the isotropic Eliashberg equations, with an assumed μ* of 0.13, the conventional value (arXiv:cond-mat/9604124), which we take at the phonons' root mean square energy", "program": "dft", "known_error": "In our tests on 11 heavy superconductors it gave 0.4 to 3.4 times the measured transition temperatures, and typically 0.8 times."}, "notes": ["The mesh of phonons stands for a supercell 16 Å wide. The electrons' smearing of 0.4 eV, with which the phonons were calculated, can hide a weak charge-density wave. For the sums over the Fermi surface, the phonons and their coupling were interpolated onto a much denser mesh.", "A transition temperature of zero means that none was found down to 0.1 K.", "It's in PBEsol since the DFT code's linear response in r²SCAN doesn't take spin–orbit coupling.", "The remaining notes are on the crystal's structure and ground state.", "r²SCAN puts Cu's and Ag's filled d levels too high, so such a compound's gap is typically 0.6 to 1.1 eV too narrow, and can close."], "caution": "Some of these results are doubtful; see the notes after them.", "structure": {"cell": {"a": 5.665, "c": 11.284}, "sites": [["Cu", "2a", 0, 0, 0], ["Cu", "4d", 0, 0.5, 0.25], ["Sb", "2b", 0, 0, 0.5], ["Se", "8i", 0.2343, 0.2343, 0.1336]], "relaxed_in": "r²SCAN", "starting_structure": "a measured one from the Crystallography Open Database"}, "values": {"electron_phonon_coupling_lambda": 0.27, "lambda_by_the_element_that_moves": {"Cu": 0.1, "Sb": 0.04, "Se": 0.12}, "three_lowest_branches_share_of_lambda_percent": 25, "most_strongly_coupled_share_of_the_zone_that_gives_half_of_lambda_percent": 38, "superconducting_temperature_K": 0.0, "superconducting_temperature_at_other_mu_star_K": {"0.10": 0, "0.16": 0}, "superconducting_temperature_anisotropic_K": 0.0, "sommerfeld_coefficient_with_phonon_enhancement_mJ_per_K2_per_mol_of_formula_units": 7.2, "states_of_both_spins_at_fermi_level_per_eV_per_atom": 0.3, "plasma_energy_eV": 2.2, "root_mean_square_fermi_speed_1e6_m_per_s": 0.37, "coupling_weighted_logarithmic_mean_phonon_energy_meV": 10, "coupling_weighted_root_mean_square_phonon_energy_meV": 14, "lambda_times_mean_square_phonon_energy_meV2": 51, "phonon_energy_below_which_half_of_lambda_lies_meV": 8.7, "highest_phonon_energy_meV": 27}, "ground_state": {"method": "r²SCAN", "program": "dft", "energy_above_hull_meV_per_atom": 0, "magnetic_order": "none"}, "notes_on_the_results": {"notes": ["The values aren't for the structure given, but for the one to which it relaxes again in PBEsol without spin–orbit coupling, where its volume is 2.2% smaller.", "With an eighth of the points on the mesh for the Fermi surface, λ comes out 4% higher. The full mesh's density of states is within 3% of the converged one. There were 2 runs, in which the phonons' mesh, the k-points and the Fermi surface's mesh stood for supercells of the following widths. At 11, 34 and 89 Å, some phonons came out imaginary between the calculated wavevectors. The run at 16, 32 and 95 Å gave this result. Since another run had very soft or imaginary phonons, the crystal may be nearly unstable, and the result is rougher than usual. At q = (0.5, 0, 0.5) in the reciprocal axes of the cell that is given, where a distortion would double the primitive cell, the phonons are merely interpolated, so an instability there could be missed.", "The remaining notes are on the crystal's structure and ground state.", "Learned potentials relaxed some other structures of this formula and put them higher, and DFT didn't calculate them, so one may still be lower."]}, "run_times": {"this_property": ["PBEsol single point, 2 runs (8 atoms): 6 s (75 k-points) and 23 s (600 k-points) on 4 vCPUs (AMD EPYC).", "PBEsol relaxation (8 atoms, 200 k-points, 5 steps): 19 s on 4 vCPUs (AMD EPYC).", "PBEsol+SOC DFPT electron–phonon coupling with its ground state, Boltzmann resistivity and Eliashberg equations, stopped early after an imaginary phonon (8 atoms, 243 k-points, 9-point q-mesh): 11 h on 60 vCPUs (Intel Xeon).", "PBEsol+SOC DFPT electron–phonon coupling with its ground state, Boltzmann resistivity and Eliashberg equations (8 atoms, 128 k-points, 16-point q-mesh, 3,456-point fine k- and q-mesh): 19 h on 60 vCPUs (Intel Xeon).", "Together these used 1832 vCPU-hours."]}}